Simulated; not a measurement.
{"formula": "Ba2Ti7O16", "space_group": "R-3", "property": "band gap under pressure", "method": {"name": "r²SCAN, from cells of slightly less and more volume with the shape and atoms relaxed, at 0 K", "program": "dft", "known_error": "In our tests of r²SCAN on nine mostly stiff crystals without moments, the gap's dE/d ln V was on average 1.0 eV from the measured one and its dE/dP 7 meV per GPa, though a soft crystal's error per GPa can be many times that."}, "notes": ["The remaining notes are on the crystal's structure and ground state.", "The gap in r²SCAN is typically 20 to 30% too narrow, by our tests."], "structure": {"cell": {"a": 6.168, "c": 25.366}, "sites": [["Ba", "6c", 0, 0, 0.3337], ["Ti", "3a", 0, 0, 0], ["Ti", "18f", 0.0021, 0.3681, 0.8818], ["O", "6c", 0, 0, 0.2301], ["O", "6c", 0, 0, 0.436], ["O", "18f", 0.0057, 0.2589, 0.9526], ["O", "18f", 0.0161, 0.2803, 0.138]], "relaxed_in": "r²SCAN", "starting_structure": "a guess, made by putting other elements into a known structure and scaling its cell"}, "values": {"gap_slope_with_pressure_meV_per_GPa": 11.3, "gap_slope_with_log_volume_eV": -2.28, "least_direct_gap_slope_with_log_volume_eV": -2.28, "hydrostatic_bulk_modulus_GPa": 202}, "ground_state": {"method": "r²SCAN", "program": "dft", "energy_above_hull_meV_per_atom": 146, "band_gap_eV": 2.86, "magnetic_order": "none"}, "notes_on_the_results": {"notes": ["With 2% less and more volume (steps of 0.02 in ln V), and the shape and atoms relaxed, the pressure changes by +4.22 and −3.85 GPa, which is a bulk modulus of 202 GPa. Each 1% of volume changes a by 0.37% and c by 0.26%.", "The r²SCAN gap changes by +46 meV when squeezed and by −45 meV when stretched, so dE/d ln V is −2.28 eV and dE/dP is 11.3 meV per GPa.", "The least direct gap changes by +45 meV when squeezed and by −46 meV when stretched, so its dE/d ln V is −2.28 eV and its dE/dP is 11.3 meV per GPa."]}, "run_times": {"this_property": ["r²SCAN relaxation in a fixed cell, 5 runs (25 atoms, 196 k-points): from 15 s (2 steps) to 34 s (5 steps) on 16 vCPUs (AMD EPYC), summing to 2.0 min.", "r²SCAN single point with band energies, 3 runs (25 atoms, bands at 38 k-points): from 6 s (32 k-points) to 11 s (49 k-points) on 16 vCPUs (AMD EPYC), summing to 26 s.", "Together these used 39 vCPU-minutes."]}}